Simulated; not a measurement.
{"formula": "ScHfIn2", "space_group": "P4/mmm", "property": "relaxed structure and formation energy", "method": {"name": "r²SCAN", "program": "dft", "known_error": "On alloys and other crystals with few anions or none in our tests, it missed measured formation enthalpies by 0.05 eV per atom and volumes by 1.5% on average. Its competing phases and elements may have used any of our builds. Put on one zero, their energies agreed within 0.13 meV per atom in nine of ten, but about one magnetic run in fifty ended in another state."}, "notes": ["A learned potential took the relaxation's first steps, and DFT finished it. No distortion of lower symmetry was looked for, except any that an order of spins or orbitals brings, so the crystal may be unstable against one.", "The values with spin–orbit coupling rest on a further run, with no atom moved and the spins started along c. All the others leave it out.", "The hull is built from a list of measured and predicted phases of these elements, in the same method. Most of those were relaxed by a learned potential and then loosely by DFT, which in a few left the potential's cell as it was.", "In our tests the cohesive energies of 22 transition metals missed by 0.4 eV per atom on average, and a compound carries its elements' errors in proportion.", "The states at the Fermi level are averaged over about 0.1 eV.", "The formation energy is relative to hcp Sc (ferromagnetic in r²SCAN, unlike the real metal; the moments lower that metal by about 40 meV per Sc atom), hcp Hf and tetragonal In.", "Our list of phases has no other structure of this formula, so none was compared.", "r²SCAN can give a metal moments that are too large, or that the real one lacks, and can choose the wrong order."], "caution": "Some of these results are doubtful; see the notes after them.", "structure": {"cell": {"a": 3.136, "c": 8.844}, "sites": [["Sc", "1a", 0, 0, 0], ["Hf", "1b", 0, 0, 0.5], ["In", "2h", 0.5, 0.5, 0.2515]], "relaxed_in": "r²SCAN", "before_relaxation": {"source": "a calculated one from the Alexandria database", "space_group": "P4/mmm", "cell": {"a": 3.157, "c": 8.837}, "sites": [["Sc", "1a", 0, 0, 0], ["Hf", "1b", 0, 0, 0.5], ["In", "2h", 0.5, 0.5, 0.251]]}}, "values": {"formation_energy_eV_per_atom": -0.406, "energy_above_hull_meV_per_atom": 1, "cohesive_energy_eV_per_atom": 4.2, "band_gap_eV": 0.0, "states_at_fermi_level_per_eV_per_atom": 0.52, "unenhanced_sommerfeld_coefficient_mJ_per_K2_per_mol_of_atoms": 1.23, "density_g_per_cm3": 8.65, "volume_Å3_per_atom": 21.74, "magnetic_order": "antiferromagnetic", "kind_of_order_is_decided_in_this_method": false, "net_moment_μB_per_formula_unit": 0.0, "formation_energy_with_spin_orbit_eV_per_atom": -0.409, "band_gap_with_spin_orbit_eV": 0.0, "states_at_fermi_level_with_spin_orbit_per_eV_per_atom": 0.53, "dimensions_of_bonding": 3, "is_polar": false, "nearest_neighbours_Å": {"Hf–In": 3.12, "Sc–Sc": 3.14}, "neighbours": {"Sc": "4 Sc at 3.14 Å and 8 In at 3.14 Å [cuboctahedron]", "Hf": "8 In at 3.12 Å and 4 Hf at 3.14 Å [cuboctahedron]", "In": "4 Hf at 3.12 Å, 4 In at 3.14 Å and 4 Sc at 3.14 Å [cuboctahedron]"}, "lowest_mixture_of_other_formulas": [{"formula": "HfIn", "space_group": "P4/mmm", "share_of_atoms": 0.5, "formation_energy_eV_per_atom": -0.257, "structure_is_by_analogy": true}, {"formula": "ScIn", "space_group": "P4/mmm", "share_of_atoms": 0.5, "formation_energy_eV_per_atom": -0.556, "structure_is_from": "the Materials Project"}], "energy_above_that_mixture_meV_per_atom": 1}, "notes_on_the_results": {"notes": ["The magnetic order is undecided, since the lowest states are too close to rank with confidence."]}, "run_times": {"relaxation_and_ground_state": ["The learned potential PET-MAD, first guess at the structure, which DFT may not use (4 atoms): 13 s on 4 vCPUs (AMD EPYC).", "r²SCAN single point, 11 runs: from 6 s (4 atoms, 486 k-points, light settings) to 34 s (8 atoms, 300 k-points, spin-polarised, light settings) on 4 vCPUs, summing to 2.6 min.", "r²SCAN single point, 6 runs (spin-polarised): from 10 s (8 atoms, 400 k-points, light settings) to 41 s (16 atoms, 256 k-points, light settings) on 16 vCPUs (AMD EPYC), summing to 2.0 min.", "r²SCAN relaxation (4 atoms, 432 k-points, spin-polarised, 4 steps): 20 s on 4 vCPUs (Intel Xeon).", "r²SCAN relaxation, 4 runs (spin-polarised): from 11 s (8 atoms, 216 k-points, 5 steps) to 27 s (8 atoms, 1,350 k-points, 4 steps) on 16 vCPUs (AMD EPYC), summing to 74 s.", "r²SCAN single point, 2 runs (8 atoms, spin-polarised, light settings): 20 s (243 k-points) and 41 s (294 k-points) on 4 vCPUs.", "r²SCAN single point with band energies (8 atoms, 1,350 k-points, bands at 162 k-points, spin-polarised): 30 s on 16 vCPUs (AMD EPYC).", "r²SCAN single point with density of states (8 atoms, 98 k-points, 784-point k-mesh for the density of states, spin-polarised): 10 s on 16 vCPUs (AMD EPYC).", "r²SCAN+SOC single point with density of states (8 atoms, 98 k-points, 784-point k-mesh for the density of states): 28 s on 16 vCPUs (AMD EPYC).", "Together these used 86 vCPU-minutes."]}}